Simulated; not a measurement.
{"formula": "CrC6O6", "space_group": "Pnma", "property": "relaxed structure and ground state", "method": {"name": "PBE", "program": "VASP 6.6.1", "in_general": "The crystal is relaxed with density functional theory in VASP, a plane-wave PAW code, using PBE, a GGA functional, with spin. DFT starts from a learned potential's guess (PET-MAD or PET-OMat) where that lies near the starting structure, and from the starting structure too where the guess goes far. A few collinear magnetic orders are tried wherever a moment survives, and the relaxation keeps the starting symmetry unless such an order lowers it. All this is at 0 K, for perfectly ordered crystals, without zero-point energy, spin–orbit coupling, a Hubbard U or long-range dispersion forces. VASP gives the energies, forces and stresses, and our own optimiser moves the atoms and the cell, with the stress corrected for the finite cutoff."}, "caution": "Some of these results are doubtful; see the notes after them.", "structure": {"cell": {"a": 12.67, "b": 11.768, "c": 6.829}, "sites": [["Cr", "4c", 0.1295, 0.25, 0.0596], ["C", "4c", 0.0487, 0.25, 0.8252], ["C", "4c", 0.211, 0.25, 0.2929], ["C", "8d", 0.0399, 0.1363, 0.1659], ["C", "8d", 0.2181, 0.1352, 0.9527], ["O", "4c", 0.2606, 0.25, 0.4346], ["O", "4c", 0.5001, 0.25, 0.8176], ["O", "8d", 0.0152, 0.5676, 0.7703], ["O", "8d", 0.2288, 0.5652, 0.3877]], "relaxed_in": "PBE", "starting_structure": "a calculated one from the Materials Project", "before_relaxation": {"space_group": "Pnma", "cell": {"a": 11.506, "b": 10.864, "c": 6.204}, "sites": [["Cr", "4c", 0.1278, 0.25, 0.0609], ["C", "4c", 0.0393, 0.25, 0.804], ["C", "4c", 0.2177, 0.25, 0.3158], ["C", "8d", 0.0295, 0.1273, 0.1773], ["C", "8d", 0.224, 0.1256, 0.9426], ["O", "4c", 0.2726, 0.25, 0.4712], ["O", "4c", 0.4864, 0.25, 0.8535], ["O", "8d", 0.0311, 0.5528, 0.7538], ["O", "8d", 0.2192, 0.5491, 0.3697]]}}, "values": {"volume_Å3_per_atom": 19.58, "density_g_per_cm3": 1.44, "formation_energy_eV_per_atom": -0.772, "band_gap_eV": 3.76, "least_direct_gap_eV": 3.76, "magnetic_order": "none"}, "notes_on_the_results": {"notes": ["Relaxed CrC₆O₆: space group Pnma, 52 atoms in the primitive cell, 19.58 Å³ per atom, 1.44 g/cm³", "Neighbours: Cr has 6 C at 1.90 Å [CrC₆ octahedron]. C1, C2, C3 and C4 have 1 O at 1.15 Å and 1 Cr at 1.90 Å (O–C–Cr 179 to 180°). O1, O2, O3 and O4 have 1 C at 1.15 Å.", "The strongest bonds, judged by their lengths, form separate CrC₆O₆ groups, and the shortest contact between those is O–O at 3.54 Å.", "DFT ends in this structure both from the starting structure and from a learned potential's guess.", "Formation energy: −0.772 eV per atom, from antiferromagnetic bcc Cr (space group Im-3m), graphite (space group P6_3/mmc) and O₂ molecules.", "Magnetism: no moments survive from a start with parallel spins.", "Band gap (PBE): 3.76 eV, direct, at Γ."], "on_the_method": {"caveats": ["Its layers, chains or molecules are all but unbound in this functional, so its volume probably depends on where the relaxation stopped."]}}, "run_times": {"this_calculation": ["The learned potential PET-OMat, first guess at the structure, which DFT may not use (52 atoms): 15 s on 4 vCPUs (AMD EPYC).", "VASP, PBE single point, 6 runs (52 atoms, light settings): from 2.0 min (4 k-points) to 11 min (24 k-points, spin-polarised) on 32 vCPUs, summing to 42 min.", "The learned potential PET-OMat, finite-difference Hessian to precondition DFT's relaxation, 6 runs (52 atoms): 12 to 18 s each on 4 vCPUs, summing to 86 s.", "VASP, PBE relaxation, 6 runs (52 atoms): from 6.2 min (4 k-points, 2 steps) to 45 min (4 k-points, 14 steps) on 32 vCPUs, summing to 2.3 h.", "VASP, PBE single point with band energies (52 atoms, 8 k-points, bands at 50 k-points): 31 min on 32 vCPUs (AMD EPYC).", "Together these used 112 vCPU-hours."]}}